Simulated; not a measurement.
{"formula": "BaGe2", "space_group": "I4_1/amd", "property": "relaxed structure and ground state", "method": {"name": "r²SCAN", "program": "VASP 6.6.1", "in_general": "The crystal is relaxed with density functional theory in VASP, a plane-wave PAW code, using r²SCAN, a meta-GGA functional, with spin. DFT starts from a learned potential's guess (PET-MAD or PET-OMat) where that lies near the starting structure, and from the starting structure too where the guess goes far. A few collinear magnetic orders are tried wherever a moment survives, and the relaxation keeps the starting symmetry unless such an order lowers it. All this is at 0 K, for perfectly ordered crystals, without zero-point energy, spin–orbit coupling, a Hubbard U or long-range dispersion forces. VASP gives the energies, forces and stresses, and our own optimiser moves the atoms and the cell, with the stress corrected for the finite cutoff."}, "structure": {"origin_choice": 2, "cell": {"a": 4.801, "c": 14.694}, "sites": [["Ba", "4a", 0, 0.75, 0.125], ["Ge", "8e", 0, 0.25, 0.2918]], "relaxed_in": "r²SCAN", "starting_structure": "a measured one from the Crystallography Open Database", "before_relaxation": {"space_group": "I4_1/amd", "origin_choice": 2, "cell": {"a": 4.769, "c": 14.737}, "sites": [["Ba", "4a", 0, 0.75, 0.125], ["Ge", "8e", 0, 0.25, 0.2918]]}}, "values": {"volume_Å3_per_atom": 28.23, "density_g_per_cm3": 5.54, "formation_energy_eV_per_atom": -0.584, "cohesive_energy_eV_per_atom": 3.84, "band_gap_eV": 0.0, "magnetic_order": "none"}, "measured": ["Measured at an unlisted temperature: a = 4.769 Å and c = 14.737 Å (Zeitschrift für Naturforschung B 35, 397, 1980; COD 7221343). That crystal was made under high pressure. The relaxed volume is 1.1% larger. In the measured cell, the relaxed fractional coordinates put every atom within 0.01 Å of its measured place."], "notes_on_the_results": {"notes": ["Relaxed BaGe₂: space group I4_1/amd, 6 atoms in the primitive cell, 28.23 Å³ per atom, 5.54 g/cm³", "Neighbours: Ba has 12 Ge (4 at 3.43 and 8 at 3.61 Å). Ge has 3 Ge (1 at 2.45 and 2 at 2.70 Å) and 6 Ba (2 at 3.43 and 4 at 3.61 Å).", "Formation energy: −0.584 eV per atom, from bcc Ba (space group Im-3m) and Ge (space group Fd-3m).", "Magnetism: no moments survive from a start with parallel spins.", "Band gap (r²SCAN): none, so it is a metal. The density of states at the Fermi level, averaged over about 0.1 eV, is 0.37 per eV per atom."]}, "run_times": {"this_calculation": ["VASP, r²SCAN single point, 2 runs (6 atoms): 78 s (32 k-points, spin-polarised, light settings) and 2.5 min (288 k-points) on 4 vCPUs (AMD EPYC).", "The learned potential PET-OMat, finite-difference Hessian to precondition DFT's relaxation, 2 runs (6 atoms): 8 to 9 s each on 4 vCPUs (Intel Xeon).", "VASP, r²SCAN relaxation (6 atoms, 147 k-points, 3 steps): 4.7 min on 4 vCPUs (AMD EPYC).", "VASP, r²SCAN relaxation (6 atoms, 288 k-points, 3 steps): 2.7 min on 16 vCPUs (Intel Xeon).", "VASP, r²SCAN single point with band energies (6 atoms, 256 k-points, bands at 87 k-points): 1.9 min on 16 vCPUs (Intel Xeon).", "Together these used 1.8 vCPU-hours."]}}